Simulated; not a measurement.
{"formula": "Ba2BiInSe5", "space_group": "Cmc2_1", "property": "surface energy and band edges", "of": {"face": "(0 0 1)", "terminations": ["Se, with In at 1.48 Å beneath it as cut", "Se, with Bi at 0.28 Å and Se at 2.20 Å beneath it as cut"]}, "method": {"name": "r²SCAN+rVV10 on a slab", "program": "dft"}, "notes": ["The cut isn't flat, but goes round some atoms.", "The cut breaks 9.7 Ba–Se (3.32 to 3.78 Å) and 4.8 Bi–Se (3.05 Å) bonds per nm², besides 2.4 Bi–Se (3.30 Å) contacts, for the two new faces together.", "The slab's two sides differ, so its energy and stress are their means, and any pair of numbers is in the order of the terminations.", "The slab is bare and stoichiometric. A learned potential (PET-OMat) chose its cut.", "The values leave out spin–orbit coupling."], "caution": "Some of these results are doubtful; see the notes after them.", "structure": {"cell": {"a": 4.325, "b": 19.093, "c": 13.23}, "sites": [["Ba", "4a", 0, 0.1134, 0], ["Ba", "4a", 0, 0.129, 0.3735], ["Bi", "4a", 0, 0.2163, 0.6632], ["In", "4a", 0, 0.442, 0.2438], ["Se", "4a", 0, 0.045, 0.6322], ["Se", "4a", 0, 0.2847, 0.0177], ["Se", "4a", 0, 0.3125, 0.32], ["Se", "4a", 0, 0.3585, 0.6843], ["Se", "4a", 0, 0.4957, 0.914]], "relaxed_in": "r²SCAN+rVV10", "starting_structure": "a measured one from the Crystallography Open Database", "slab": {"atoms": 36, "thickness_A": 26.5, "surface_cell": {"a": 4.33, "b": 9.79, "gamma": 77.2}}}, "values": {"mean_surface_energy_J_per_m2": null, "ionisation_energy_eV": null, "electron_affinity_eV": null}, "ground_state": {"method": "r²SCAN+rVV10", "program": "dft", "energy_above_hull_meV_per_atom": 0, "magnetic_order": "none"}, "notes_on_the_results": {"notes": ["As cut, the slab has an electric field inside, from a polar cut or from charge that passes between its sides, and it wasn't relaxed. Another termination of this face needn't have one. Such a field tilts a slab's levels, and makes its energy depend on its thickness. So its figures are unreliable, and none is given as a value.", "The remaining notes are on the crystal's structure and ground state.", "Spin–orbit coupling narrows the gap in r²SCAN+rVV10 little, if at all. In our tests on such compounds of Pb, Bi or Po, that gap was typically 20 to 30% narrower than HSE06's, which may itself be too wide."], "on_the_method": {"known_error": "None applies, since it gives no value."}}, "run_times": {"this_property": ["The learned potential PET-OMat, first guess at the structure, which DFT may not use (18 atoms): 8 s on 4 vCPUs (Intel Xeon).", "The learned potential PET-OMat, screening and relaxations of candidate slabs, 4 runs (at most 128 atoms): from 44 s (1 face) to 7.0 min (14 faces) on 16 vCPUs (AMD EPYC), summing to 11 min.", "r²SCAN+rVV10 relaxation in a fixed cell, 2 runs (36 atoms, 8 k-points, cell with vacuum): 1.9 min (8 steps) and 3.3 min (5 steps) on 4 vCPUs.", "r²SCAN+rVV10 single point (36 atoms, 10 k-points, cell with vacuum): 55 s on 16 vCPUs (Intel Xeon).", "r²SCAN+rVV10 single point, 3 runs: from 38 s (18 atoms, 30 k-points) to 2.6 min (18 atoms, 70 k-points) on 4 vCPUs, summing to 4.3 min.", "r²SCAN+rVV10 relaxation in a fixed cell, 7 runs (cell with vacuum): from 46 s (36 atoms, 4 k-points, 7 steps) to 4.7 min (144 atoms, 2 k-points, 8 steps) on 16 vCPUs (AMD EPYC), summing to 16 min.", "r²SCAN+rVV10 single point, 19 runs: from 32 s (90 atoms, 1 k-point, cell with vacuum) to 4.6 min (54 atoms, 52 k-points, cell with vacuum) on 16 vCPUs (AMD EPYC), summing to 36 min.", "r²SCAN+rVV10 single point, 4 runs: from 36 s (36 atoms, 3 k-points, cell with vacuum) to 49 s (18 atoms, 48 k-points) on 4 vCPUs (AMD EPYC), summing to 2.7 min.", "r²SCAN+rVV10 single point with band energies, 4 runs (cell with vacuum): from 2.4 min (54 atoms, 10 k-points, bands at 21 k-points) to 12 min (144 atoms, 4 k-points, bands at 9 k-points) on 16 vCPUs (AMD EPYC), summing to 27 min.", "r²SCAN+rVV10 single point with band energies, 2 runs (18 atoms, bands at 1 k-point): 28 s (20 k-points) and 34 s (40 k-points) on 4 vCPUs (AMD EPYC).", "HSE06 single point with band energies (18 atoms, 24 k-points, bands at 1 k-point): 67 s on 32 vCPUs (AMD EPYC).", "HSE06 single point, 3 runs (cell with vacuum): from 77 s (36 atoms, 3 k-points) to 2.9 min (90 atoms, 1 k-point) on 16 vCPUs (AMD EPYC), summing to 6.6 min.", "Together these used 28 vCPU-hours.", "These runs were for 8 cuts of its faces together."]}}